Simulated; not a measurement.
{"material": "amorphous SiO₂/largely crystalline HfO₂ with an oxide layer of 50% Nb and 50% Zr, at 10.9×10¹⁴ cations/cm²", "family": "thinner and thicker dipole layers between amorphous silica and largely crystalline hafnia", "design": {"dopant": "Zr", "codopant": "Nb", "share": 50, "cations": 12}, "added_cations_1e14_per_cm2": {"Nb": 5.44, "Zr": 5.44}, "method": "Learned potentials made this structure. NEP89 quenched the two films, and PET-MAD relaxed them, and then, with every mass set to 25 u, melted the middle of the stack at 5000 K, held it at 3200 K for 4.5 ps, cooled it to 1400 K in 9 ps and then to 100 K, and relaxed it. r²SCAN at 500 eV (PAW, Γ point, dipole correction) then relaxed it for up to 12 steps, towards 0.12 eV/Å. Atoms tagged 0 stayed where the potentials put them, and those tagged 2 moved as one body. The undoped stacks' and crystalline oxides' values were calculated beforehand in the DFT code, with the same PAW files. A threshold shift is the vacuum step of a blank, which is the same stack with a layer of HfO₂, less this stack's. The blank's layer has as many cations as this one. What HSE06 adds to the blank is taken from a blank with eight. No cell was tested for whether bonds still join the silica to the hafnia.", "check_against_measurements": "At this dose the method failed its check. With La, Al and Y, mean shifts from the blank were 0.37 V off, where predicting no shift gives 0.29, though the three came out in the measured order. From the stack with no layer, which wasn't the check's zero, they were 0.20 V off. The measured values were interpolated or scaled from other doses, and the other elements and quantities are unchecked at this one. No measured shift was compared for Nb. No measured shift was compared for Zr.", "limits": "There is no silicon channel, gate metal or fixed charge, and the layer was put at the interface by hand. The potentials have no explicit long-range electrostatics. PET-MAD's energies favour large dipoles more than r²SCAN's do, so it probably exaggerates differences between layers. The slab's free faces can set its gap. The melt's height is fixed by an assumed volume for each oxide, which the added thickness mostly repeats.", "note": "This is one small glass. Its step scatters from glass to glass by 0.6 to 1.2 V, depending on the layer, so only the mean of many is a prediction. A state's shares are as the DFT code divides it among the atoms, and another division would give other shares.", "zero_of_the_shifts": "The blank only adds HfO₂ to HfO₂, which should shift nothing, yet its vacuum step lies 0.41 ± 0.05 V from that of the stack with no layer, for an unknown cause. So the zero of these shifts is unsure by about that much, and those from the blank were mostly more negative than the measured ones. This layer's mean shift is negative from the blank and positive from the stack with no layer, so the calculation doesn't show which way it moves a threshold.", "threshold_shift_of_all_cells_V": {"mean": -0.252, "standard_error": 0.07, "cells": 127, "mean_from_the_stack_with_no_layer": 0.148}, "r2SCAN": {"vacuum_step_hafnia_less_silica_eV": -1.659, "slab_gap_eV": 3.25, "highest_filled_state_shares": {"Si": 0.0, "O": 0.95, "Hf": 0.04, "Zr": 0.01, "Nb": 0.0}, "lowest_empty_state_shares": {"Si": 0.01, "O": 0.32, "Hf": 0.01, "Zr": 0.04, "Nb": 0.63}, "threshold_shift_V": -0.066, "largest_force_left_eV_per_angstrom": 0.195, "dopants": {"Nb": {"effective_coordination_number": 5.31, "oxygen_bond_angstrom": 1.955, "share_of_its_oxygens_on_Si": 0.39, "share_of_its_oxygens_on_Hf": 0.32}, "Zr": {"effective_coordination_number": 5.9, "oxygen_bond_angstrom": 2.115, "share_of_its_oxygens_on_Si": 0.3, "share_of_its_oxygens_on_Hf": 0.33}}, "Si_O_Si_bridges": 40, "oxygens_on_one_Si": 16, "O_O_bonds": 0}, "structure_from_the_learned_potentials": {"cell_angstrom": [10.5, 10.5, 31.0], "elements": "Si Si O O O O Si Si O Si Si Si O O Si O O O O O Si Si Si O Si Si O O Si Si O Si O O O O O Si Si O O O O O O O O O O O Si O Si O O O Si O O O Si O O O O O O O O Si Si O O O O O O O O Hf Hf O Hf Hf O O Hf O O Hf Hf O O O Hf O O O O O O O Hf O O Hf Hf Hf Hf O O Hf Hf O O O Hf Hf O O O O O O Hf O O Hf Hf O O O O Hf O O Hf O O O Hf O Hf O Zr Nb O O Zr O O O Nb O O Zr O Zr O O O O O Nb O O O Nb Zr Zr O O O O O O O O O O Nb O Nb", "tags": "010100010111011111010101011000001110111100011011101101011010000110011010122222112222222112211212121211111112222112212221112122121212211111221111111111111111111111111111111111111111111", "positions_angstrom": [[0.085, 1.847, 6.331], [1.045, 8.276, 9.492], [5.733, 1.923, 8.994], [1.614, 2.907, 11.594], [9.48, 2.924, 5.7], [9.494, 8.159, 6.271], [8.336, 3.964, 6.327], [1.708, 9.498, 12.467], [6.788, 7.422, 6.041], [3.247, 2.964, 11.404], [6.895, 2.056, 10.131], [5.228, 0.464, 12.014], [6.843, 3.628, 5.752], [3.903, 4.226, 12.196], [5.698, 8.002, 10.929], [6.794, 5.217, 15.7], [5.119, 6.698, 11.745], [7.328, 7.991, 10.701], [8.656, 5.58, 6.222], [4.734, 5.818, 14.154], [0.212, 9.227, 6.622], [0.241, 3.777, 11.316], [4.4, 2.756, 8.599], [9.321, 3.557, 12.108], [8.275, 7.118, 6.703], [8.508, 7.114, 9.927], [1.601, 9.133, 10.83], [4.267, 8.167, 5.26], [3.259, 9.254, 6.01], [3.869, 7.798, 8.378], [1.657, 8.867, 5.899], [5.261, 3.991, 6.013], [7.18, 4.617, 13.101], [0.618, 5.832, 14.962], [9.018, 7.395, 15.596], [4.216, 2.88, 5.388], [3.156, 9.536, 13.206], [1.203, 1.086, 14.518], [6.903, 3.923, 14.575], [3.558, 3.279, 9.848], [1.594, 2.156, 5.782], [10.28, 0.24, 6.135], [2.362, 7.375, 8.806], [4.95, 7.945, 9.522], [1.046, 0.39, 13.036], [8.092, 7.309, 8.323], [8.361, 1.664, 9.544], [3.966, 1.511, 11.749], [6.976, 3.558, 10.717], [3.715, 9.208, 7.58], [7.972, 4.411, 11.688], [8.868, 9.426, 14.306], [5.203, 6.975, 5.939], [8.348, 5.678, 10.704], [8.313, 3.641, 7.907], [6.971, 7.607, 13.83], [8.593, 7.88, 14.05], [0.012, 2.103, 7.933], [10.136, 7.524, 9.998], [4.516, 6.73, 7.379], [3.172, 1.799, 6.059], [5.078, 5.465, 5.313], [3.427, 1.845, 7.67], [0.651, 5.293, 11.714], [10.239, 3.644, 9.789], [3.462, 0.288, 5.503], [4.916, 3.97, 7.626], [5.202, 9.427, 11.52], [6.558, 1.081, 11.359], [9.313, 2.744, 8.801], [4.113, 5.777, 12.653], [0.502, 9.185, 8.241], [0.392, 0.307, 15.746], [4.252, 4.287, 23.927], [1.776, 2.531, 25.685], [4.585, 6.036, 25.739], [9.834, 2.529, 25.74], [1.776, 6.034, 25.686], [6.149, 2.841, 17.437], [9.364, 6.012, 20.358], [3.142, 9.533, 24.212], [7.025, 9.535, 25.684], [5.73, 7.782, 25.314], [0.478, 4.279, 25.315], [4.252, 0.784, 23.928], [1.724, 7.784, 23.726], [0.477, 7.78, 25.314], [0.884, 8.325, 13.221], [0.005, 0.72, 19.986], [0.48, 0.78, 25.315], [8.393, 9.532, 24.212], [7.873, 4.478, 19.953], [7.958, 0.684, 19.974], [9.504, 0.781, 23.927], [4.051, 2.531, 20.315], [6.975, 7.78, 23.727], [5.494, 9.624, 21.532], [1.776, 9.532, 25.685], [0.31, 7.805, 19.796], [7.026, 6.035, 25.686], [4.503, 8.32, 15.299], [2.736, 9.527, 22.197], [6.653, 4.319, 21.608], [8.49, 2.572, 18.323], [5.578, 2.513, 21.848], [1.5, 7.867, 21.688], [1.384, 4.252, 21.634], [3.141, 6.036, 24.212], [5.727, 0.782, 25.314], [4.584, 9.532, 25.739], [7.022, 2.532, 25.684], [4.354, 9.659, 19.678], [9.344, 9.545, 20.247], [9.835, 6.03, 25.737], [1.725, 4.283, 23.729], [6.233, 6.009, 18.28], [8.391, 2.53, 24.213], [8.392, 6.031, 24.212], [4.582, 2.536, 25.74], [8.073, 9.574, 22.018], [2.858, 2.558, 22.034], [8.739, 6.358, 18.188], [9.502, 4.278, 23.928], [8.135, 2.539, 21.912], [3.142, 2.535, 24.212], [6.974, 0.782, 23.728], [0.369, 2.466, 21.769], [5.727, 4.284, 25.316], [9.399, 2.456, 20.262], [6.972, 4.284, 23.729], [8.166, 5.955, 22.056], [1.725, 0.785, 23.727], [9.503, 7.782, 23.925], [6.594, 7.881, 21.69], [5.596, 6.106, 21.834], [2.897, 5.998, 22.002], [6.666, 0.822, 21.589], [5.173, 4.285, 20.14], [4.253, 7.784, 23.926], [9.834, 9.53, 25.739], [1.518, 0.685, 21.593], [10.4, 4.259, 20.085], [4.106, 6.011, 20.302], [5.394, 7.714, 19.882], [6.968, 1.019, 18.044], [10.12, 6.146, 16.657], [0.915, 5.77, 17.944], [5.454, 0.338, 13.633], [7.49, 4.439, 17.83], [3.003, 3.984, 16.18], [5.486, 3.169, 14.71], [6.773, 7.901, 16.558], [5.868, 6.954, 15.145], [8.698, 9.112, 18.231], [4.995, 0.524, 16.301], [9.68, 2.34, 16.197], [6.065, 9.564, 18.449], [2.098, 3.959, 17.915], [2.887, 7.938, 20.226], [8.379, 0.658, 16.601], [0.348, 6.091, 21.773], [8.095, 2.984, 15.072], [3.619, 2.602, 18.27], [1.957, 7.672, 18.403], [0.249, 9.474, 21.767], [2.81, 1.088, 14.999], [2.67, 6.464, 12.839], [4.205, 10.135, 14.814], [9.505, 9.442, 16.288], [4.367, 2.576, 16.263], [8.005, 7.748, 20.227], [0.475, 2.505, 14.618], [2.972, 0.658, 20.186], [2.631, 4.256, 20.035], [0.572, 8.084, 17.014], [3.254, 6.283, 18.367], [9.301, 4.465, 16.654], [3.058, 9.111, 18.05], [5.454, 1.074, 19.736], [9.338, 6.879, 13.055], [6.968, 7.76, 18.417], [0.64, 2.733, 17.568], [0.781, 6.446, 13.202]]}, "structure_after_r2SCAN": {"cell_angstrom": [10.5, 10.5, 31.0], "elements": "Si Si O O O O Si Si O Si Si Si O O Si O O O O O Si Si Si O Si Si O O Si Si O Si O O O O O Si Si O O O O O O O O O O O Si O Si O O O Si O O O Si O O O O O O O O Si Si O O O O O O O O Hf Hf O Hf Hf O O Hf O O Hf Hf O O O Hf O O O O O O O Hf O O Hf Hf Hf Hf O O Hf Hf O O O Hf Hf O O O O O O Hf O O Hf Hf O O O O Hf O O Hf O O O Hf O Hf O Zr Nb O O Zr O O O Nb O O Zr O Zr O O O O O Nb O O O Nb Zr Zr O O O O O O O O O O Nb O Nb", "tags": "010100010111011111010101011000001110111100011011101101011010000110011010122222112222222112211212121211111112222112212221112122121212211111221111111111111111111111111111111111111111111", "positions_angstrom": [[0.085, 1.847, 6.331], [1.061, 8.285, 9.471], [5.733, 1.923, 8.994], [1.642, 2.978, 11.591], [9.48, 2.924, 5.7], [9.494, 8.159, 6.271], [8.336, 3.964, 6.327], [1.685, 9.555, 12.398], [6.788, 7.422, 6.041], [3.274, 3.06, 11.412], [6.929, 2.041, 10.085], [5.247, 0.54, 12.01], [6.843, 3.628, 5.752], [3.871, 4.367, 12.177], [5.705, 8.078, 10.904], [6.822, 5.196, 15.357], [5.105, 6.787, 11.707], [7.344, 8.054, 10.699], [8.656, 5.58, 6.222], [4.639, 6.015, 14.152], [0.212, 9.227, 6.622], [0.286, 3.848, 11.263], [4.4, 2.756, 8.599], [9.371, 3.709, 12.081], [8.275, 7.118, 6.703], [8.521, 7.181, 9.902], [1.636, 9.154, 10.786], [4.267, 8.167, 5.26], [3.259, 9.254, 6.01], [3.869, 7.798, 8.378], [1.657, 8.867, 5.899], [5.261, 3.991, 6.013], [7.099, 4.683, 12.845], [0.56, 5.841, 14.682], [8.94, 7.398, 15.21], [4.216, 2.88, 5.388], [3.115, 9.587, 13.198], [1.125, 1.179, 14.339], [6.809, 3.934, 14.26], [3.589, 3.318, 9.85], [1.594, 2.156, 5.782], [10.28, 0.24, 6.135], [2.362, 7.375, 8.806], [4.969, 7.993, 9.494], [1.053, 0.491, 12.856], [8.092, 7.309, 8.323], [8.386, 1.609, 9.504], [3.998, 1.613, 11.792], [7.081, 3.566, 10.554], [3.715, 9.208, 7.58], [8.009, 4.465, 11.53], [8.675, 9.444, 13.909], [5.203, 6.975, 5.939], [8.353, 5.71, 10.552], [8.313, 3.641, 7.907], [6.828, 7.51, 13.706], [8.414, 7.882, 13.697], [0.012, 2.103, 7.933], [10.147, 7.574, 9.998], [4.516, 6.73, 7.379], [3.172, 1.799, 6.059], [5.078, 5.465, 5.313], [3.427, 1.845, 7.67], [0.732, 5.387, 11.489], [10.242, 3.641, 9.767], [3.462, 0.288, 5.503], [4.916, 3.97, 7.626], [5.198, 9.518, 11.463], [6.59, 1.161, 11.387], [9.313, 2.744, 8.801], [4.071, 5.927, 12.618], [0.502, 9.185, 8.241], [0.178, 0.384, 15.444], [4.005, 4.455, 23.504], [1.528, 2.699, 25.262], [4.337, 6.204, 25.316], [9.587, 2.697, 25.316], [1.528, 6.202, 25.262], [5.898, 3.136, 17.07], [9.136, 6.19, 19.928], [2.894, 9.701, 23.789], [6.777, 9.703, 25.26], [5.482, 7.95, 24.89], [0.231, 4.447, 24.891], [4.005, 0.952, 23.505], [1.477, 7.952, 23.303], [0.23, 7.948, 24.89], [0.809, 8.438, 13.171], [-0.129, 0.841, 19.574], [0.233, 0.948, 24.892], [8.145, 9.7, 23.789], [7.528, 4.858, 19.48], [7.803, 0.831, 19.554], [9.257, 0.949, 23.504], [3.848, 2.706, 19.929], [6.727, 7.948, 23.303], [5.31, 9.751, 21.067], [1.528, 9.7, 25.262], [0.19, 7.98, 19.387], [6.779, 6.203, 25.263], [4.479, 8.443, 15.345], [2.539, 9.689, 21.769], [6.42, 4.499, 21.174], [8.217, 2.784, 17.946], [5.36, 2.69, 21.432], [1.314, 8.019, 21.265], [1.113, 4.417, 21.23], [2.894, 6.204, 23.789], [5.48, 0.95, 24.891], [4.336, 9.7, 25.316], [6.775, 2.7, 25.261], [4.151, 9.804, 19.291], [9.16, 9.71, 19.888], [9.588, 6.198, 25.314], [1.477, 4.451, 23.306], [5.974, 6.49, 17.212], [8.144, 2.698, 23.79], [8.145, 6.199, 23.788], [4.334, 2.704, 25.317], [7.85, 9.746, 21.614], [2.625, 2.716, 21.621], [8.54, 6.506, 17.766], [9.255, 4.446, 23.505], [7.912, 2.73, 21.419], [2.894, 2.703, 23.789], [6.727, 0.95, 23.304], [0.149, 2.601, 21.352], [5.48, 4.452, 24.892], [9.247, 2.533, 19.805], [6.725, 4.452, 23.306], [7.912, 6.155, 21.634], [1.477, 0.953, 23.304], [9.256, 7.95, 23.502], [6.399, 7.99, 21.249], [5.332, 6.26, 21.459], [2.636, 6.174, 21.591], [6.478, 0.987, 21.149], [4.956, 4.481, 19.68], [4.006, 7.952, 23.502], [9.587, 9.698, 25.316], [1.33, 0.838, 21.183], [10.099, 4.405, 19.715], [3.874, 6.18, 19.917], [5.291, 7.748, 19.399], [6.662, 1.26, 17.608], [10.007, 6.227, 16.297], [0.737, 5.9, 17.672], [5.438, 0.341, 13.625], [7.346, 4.609, 17.392], [2.747, 4.123, 15.834], [5.352, 3.253, 14.369], [6.987, 8.52, 16.122], [5.824, 6.992, 15.229], [8.638, 9.22, 17.913], [4.937, 0.756, 16.199], [9.526, 2.392, 15.904], [5.928, 9.761, 18.138], [1.855, 4.059, 17.58], [2.76, 8.118, 19.83], [8.202, 0.753, 16.344], [0.104, 6.266, 21.352], [7.965, 2.936, 14.731], [3.397, 2.744, 17.9], [1.782, 7.837, 17.99], [0.049, 9.624, 21.392], [2.708, 1.169, 14.898], [2.635, 6.644, 12.706], [4.135, 10.179, 14.767], [9.224, 9.51, 15.894], [4.148, 2.757, 15.901], [7.846, 7.944, 19.815], [0.433, 2.618, 14.438], [2.814, 0.812, 19.791], [2.395, 4.418, 19.654], [0.411, 8.177, 16.618], [3.077, 6.456, 17.974], [9.194, 4.537, 16.309], [2.888, 9.292, 17.64], [5.278, 1.27, 19.341], [9.279, 6.946, 12.726], [6.893, 8.083, 17.948], [0.398, 2.789, 17.401], [0.724, 6.557, 12.973]]}, "run_times": ["melt and quench of 2 cells with the learned potential PET-MAD, 64 runs (183 atoms): 2,606 to 5,944 s each on 4 vCPUs (AMD EPYC, Intel Xeon).", "r²SCAN relaxation, 127 runs (183 atoms): 111 to 763 s each on 16 vCPUs (AMD EPYC, Intel Xeon).", "HSE06 single point, 4 runs (183 atoms): 611 to 882 s each on 16 vCPUs (AMD EPYC, Intel Xeon)."]}